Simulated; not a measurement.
{"subject": "Segregation of S to the coincidence interface of Mo(110) with bcc Ta(110)", "series": ["Guests at the coincidence interface of Mo(110) with bcc Ta(110), in which the guest changes", "S at the interfaces of Mo (bcc), in which the other material or the faces that meet changes"], "method": "Plane-wave PAW r²SCAN, at a cutoff of 450 eV, with no spin–orbit coupling, zero-point energy or entropy. The periodic cell has 87 sites and one guest for every 0.63 nm² of the interface, 8.2 Å from its images. Its size is fixed, and its second interface, whose atoms are held, is 13.6 Å away across the Mo. The learned potential PET-MAD proposed forms at the interface from 86 starts. r²SCAN relaxed 3 of those forms, mostly the likeliest to be lowest. The perfect crystal, in a cell of 128 sites, was searched likewise. The starts had the guest both on sites and in holes, and an atom that it replaces goes to the perfect crystal. The interface has more symmetry than the whole cell, so some of the forms that were relaxed may be near copies. Only the lowest of any that match is listed. A guest beside a vacancy wasn't tried, and a large one may lie lower there. Nor was it tried on the sites of the Ta or inside that, where it may lie lower. Relaxations ran to 0.015 eV/Å, looser than the program's default, on 6 k-points with a Gaussian smearing of 0.25 eV. Each energy is a single point on 38 k-points, at a smearing of 0.15 eV, with a search for lower electronic states, extrapolated to no smearing. In those the program solves a few k-points and interpolates to the rest, which isn't its default, and the search's trials take a coarser mesh. The other cells' meshes are about as dense. The other methods are such single points on r²SCAN's lowest structures, scaled to their own volume of Mo: PBEsol (300 eV, lengths × 0.9932) and RPBE (300 eV, lengths × 1.008). Neighbours are an element's atoms up to 1.25 times as far as its nearest. A segregation energy is a form's energy less that of the guest's lowest form in the perfect crystal, so a negative one means that the interface binds it. Whether the guest would dissolve or precipitate isn't tested.", "known_errors": "In our tests on 6 cases at interfaces, twice the area moved the lowest segregation energy by 0.04 eV on average (8% of the mean size, and at most 0.11 eV), and the change in the work of separation by 0.07 eV on average (8% of the mean size, and at most 0.18 eV). Harder searches on other potentials found a form over 0.05 eV lower, in the bulk or at the interface, in none of 20 random cases, and on the faces in 4 of 20. None of those tests had a compound wire or SiO2. ", "lab_check": "Too few measurements could be compared to pass or fail our segregation energies at interfaces. Against the only one, a loosely measured enthalpy at Al's interface with Al₂O₃, r²SCAN bound the guest too weakly, by 57% of the measured size.", "clean_interface": {"method": "r²SCAN", "surface_cells_of_wire_and_partner": [9, 8], "angle_between_their_shortest_lattice_vectors_deg": 19.5, "wire_strain_percent": 0, "partner_principal_strains_percent": [1.1, 1.1], "wire_thickness_A": 13.6, "partner_thickness_A": 9.3, "wire_atoms_in_a_full_layer": 9, "wire_atoms_added_at_the_interface": 1, "wires_outer_layers": [{"atoms": 1, "spacing_from_the_partners_first_layer_A": 0.08}, {"atoms": 9, "spacing_from_the_partners_first_layer_A": 2.32}], "pairs_across_the_interface": {"Mo-Ta": {"shortest_A": 2.66, "within_3.89_A": {"pairs_per_nm2": 64.9, "mean_A": 3.0}}}, "work_of_separation_J_m2": 5.29, "parted_face": "The faces keep the interface's own arrangement or number of atoms, so they aren't both perfect.", "work_of_adhesion_against_a_perfect_face_J_m2": 5.01, "work_of_parting_one_layer_within_the_wire_J_m2": 6.02, "found_by": "learned potentials' searches over translations and the number of the wire's atoms, with the lowest forms relaxed in r²SCAN. The orientation and termination were chosen, and the interface was kept sharp."}, "doubts": ["Some of these results are doubtful; see the notes after them."], "in_the_perfect_crystal": [{"form": "in place of Mo", "r²SCAN": {"site_without_the_guest": {"neighbours": "14 Mo at a mean 2.91 Å", "Voronoi_volume_A3": 15.6}, "guest_to_neighbours_A": {"Mo": [2.56, 2.56, 2.59, 2.6, 2.84, 2.85, 2.88, 2.89, 2.96, 3.16, 3.19]}, "guest_Voronoi_volume_A3": 15.5, "largest_move_of_the_host_A": 0.04, "guest_Bader_charge_e": -1.05}}], "at_the_interface": [{"form": "in place of Mo, 1.0 Å from the plane, towards the Ta (the roomiest site)", "r²SCAN": {"site_without_the_guest": {"neighbours": "4 Mo at a mean 2.96 Å and 7 Ta at a mean 2.81 Å", "Voronoi_volume_A3": 16.6}, "guest_off_that_site_A": 0.47, "guest_to_neighbours_A": {"Mo": [2.46, 2.49, 3.01, 3.02], "Ta": [2.49, 2.68, 2.69, 2.69, 2.7, 3.0, 3.11]}, "guest_Voronoi_volume_A3": 14.6, "largest_move_of_the_host_A": 0.46, "guest_Bader_charge_e": -1.37, "segregation_energy_eV": -2.4}}, {"form": "in place of Mo, 3.5 Å from the plane (the tightest site)", "r²SCAN": {"site_without_the_guest": {"neighbours": "14 Mo at a mean 2.90 Å", "Voronoi_volume_A3": 15.5}, "guest_to_neighbours_A": {"Mo": [2.5, 2.52, 2.73, 2.73, 2.73, 2.74, 2.92, 2.93, 2.97, 3.0]}, "guest_Voronoi_volume_A3": 15.5, "largest_move_of_the_host_A": 0.04, "guest_Bader_charge_e": -1.05, "segregation_energy_eV": -0.08}}], "lowest_form": {"segregation_energy_eV": {"r²SCAN": -2.4, "PBEsol": -2.08, "RPBE": -2.1}, "agreement": "The methods agree on the sign. In r²SCAN, PBEsol and RPBE the interface binds the guest. They span 0.32 eV, or 13% of the largest."}, "cohesion": {"method": "The cell is parted between its two materials by 13 Å of vacuum, with a dipole correction, and relaxed. The change in the work of separation is the guest's energy on the faces less that in its lowest form at the interface (Rice and Wang's measure), so a positive one strengthens it and a negative one embrittles it. This is ideal brittle parting, with no plasticity, and it matters only as far as the guest gathers there. r²SCAN relaxed 3 of the potential's forms on the faces. The two materials stay joined at the cell's second interface.", "lab_check": "This sort missed its lab check, of the sign of a guest's effect on adhesion. With the guest in the lowest form that counted on either face, r²SCAN (in some cases r²SCAN+rVV10) had the right sign in 12 of 13 cases where it lowers a measured adhesion, and in 6 of 11 where it raises one (3 of 11 before we found values on oxides' faces unsound, and stopped counting them). With the guest kept on the wire's face those were 9 of 13 and 9 of 11. Most of the measurements are loose, and a bare face can be far more reactive than a real one.", "doubts": ["Some of these results are doubtful; see the notes after them."], "with_the_guest_on_the_face_of_the_wire": {"form": "in the outermost plane of the face of Mo, which is only of adatoms, with one Mo site left empty 3.1 Å away", "r²SCAN": {"site_without_the_guest": {"neighbours": "4 Mo at a mean 2.58 Å"}, "guest_off_that_site_A": 3.15, "guest_to_neighbours_A": {"Mo": [2.38, 2.38, 2.74, 2.75]}, "largest_move_of_the_host_A": 0.13, "guest_Bader_charge_e": -0.91, "change_in_work_function_eV": 0.77, "segregation_energy_eV": -5.72}, "change_in_work_of_separation_eV_per_guest": {"r²SCAN": -3.32, "PBEsol": -3.15, "RPBE": -3.15}, "at_this_coverage": {"r²SCAN": {"J_m2": -0.84, "percent_of_the_clean_work": -15.9}}, "agreement": "The methods agree on the sign. In r²SCAN, PBEsol and RPBE it lowers the work of this parting, which isn't the easiest. They span 0.17 eV, or 5% of the largest."}, "with_the_guest_on_the_face_of_the_other_material": {"form": "1.6 Å beyond the outermost plane of the face of Ta, with one Mo site left empty on the other face", "r²SCAN": {"site_without_the_guest": {"neighbours": "4 Mo at a mean 2.58 Å"}, "guest_to_neighbours_A": {"Ta": [2.41, 2.42, 2.84, 2.85]}, "largest_move_of_the_host_A": 0.12, "guest_Bader_charge_e": -1.11, "change_in_work_function_eV": 0.05, "segregation_energy_eV": -6.28}, "change_in_work_of_separation_eV_per_guest": {"r²SCAN": -3.88, "PBEsol": -3.55, "RPBE": -3.64}, "at_this_coverage": {"r²SCAN": {"J_m2": -0.98, "percent_of_the_clean_work": -18.6}}, "agreement": "The methods agree on the sign. In r²SCAN, PBEsol and RPBE it lowers the work of separation of the interface. They span 0.33 eV, or 9% of the largest."}, "notes_on_the_results": {"doubts": ["The site that is left empty held a loosely bound atom. The value with the guest on the Ta includes that gain, while those of guests that leave no site empty don't."]}}, "structure": {"about": "The lowest form at the interface, relaxed in r²SCAN, in Å, from the guest outwards. The interface is normal to z.", "cell": [[8.186, 0.0, 0.0], [-2.729, 7.718, 0.0], [-0.627, 1.257, 22.919]], "atoms": "S 0.00 0.00 0.00; Mo 0.88 1.25 -1.93; Mo -0.91 -1.29 -1.92; Ta 0.10 0.14 2.49; Ta 2.66 -0.06 0.33; Ta -0.94 2.49 0.32; Ta 1.01 -2.47 0.36; Ta -2.67 0.14 0.37; Ta -1.71 -2.42 0.46; Mo 1.86 -1.34 -1.95; Mo -1.89 1.31 -1.95; Ta 1.77 2.52 0.45; Ta -2.70 -0.91 2.90; Ta 0.03 -2.87 2.90; Mo -0.04 -0.05 -4.15; Ta 0.12 3.16 2.84; Ta 2.95 1.19 2.83; Ta -2.46 1.97 2.88; Mo 3.59 1.27 -1.93; Ta 2.68 -1.66 2.89; Mo -0.03 -3.85 -1.92; Ta 3.75 -2.60 0.44; Ta -3.71 2.67 0.43; Mo 2.69 -0.05 -4.15; Mo -0.95 2.53 -4.15; Mo 0.86 -2.63 -4.15; Mo -2.77 -0.06 -4.15; Mo 4.56 -1.31 -1.92; Mo 2.72 -3.90 -1.93; Mo 1.78 2.53 -4.17; Mo -1.87 -2.63 -4.16; Ta -1.14 1.14 5.09; Ta 1.48 -0.72 5.09; Ta -1.21 -1.72 5.15; Ta 1.53 2.17 5.14; Mo 3.59 -2.63 -4.13; Mo -3.68 2.52 -4.13; Ta -3.93 0.24 5.14; Mo 0.85 1.21 -6.38; Mo -0.97 -1.37 -6.38; Ta -1.22 4.06 5.14; Mo 1.75 -1.37 -6.38; Mo -1.89 1.21 -6.38; Mo 5.44 -3.87 -1.93; Ta 4.21 -2.65 5.16; Ta -3.94 3.11 5.14; Ta -5.38 3.99 2.82; Mo 3.57 1.20 -6.38; Ta 0.33 0.20 7.41; Mo -0.07 -3.94 -6.37; Ta -2.45 -0.59 7.43; Ta 0.12 -2.69 7.43; Mo 4.48 -1.37 -6.37; Mo 2.66 -3.94 -6.37; Ta 0.14 3.07 7.43; Ta 2.98 1.36 7.43; Ta 2.93 -1.64 7.42; Ta -2.53 2.22 7.46; Mo -0.10 -0.11 -8.61; Mo -1.00 2.46 -8.61; Mo 2.64 -0.12 -8.62; Mo -2.82 -0.12 -8.61; Mo 0.82 -2.69 -8.61; Mo 1.73 2.45 -8.62; Mo -1.91 -2.69 -8.62; Mo 5.39 -3.94 -6.38; Mo -3.72 2.45 -8.62; Mo 3.55 -2.69 -8.62; Mo -0.85 1.11 9.78; Mo 0.12 -1.44 9.86; Ta -5.39 4.24 7.41; Mo 1.88 1.05 9.86; Mo -2.58 -1.58 9.86; Mo -3.53 1.03 9.83; Mo 2.86 -1.50 10.01; Mo 1.11 3.65 9.86; Mo -1.66 3.67 9.83; Mo 0.79 1.15 -10.82; Mo -1.04 -1.42 -10.82; Mo 1.66 -1.40 -10.84; Mo -1.93 1.14 -10.86; Mo -4.34 3.58 9.78; Mo 3.54 1.13 -10.83; Mo -0.10 -4.00 -10.83; Mo 4.43 -1.44 -10.83; Mo 2.61 -4.01 -10.83; Mo 5.38 -4.03 -10.85"}, "notes_on_the_results": {"doubts": ["One added Mo atom has entered the first layer of Ta, so this interface isn't quite sharp, and further mixing wasn't tried."]}, "run_times": ["relaxations with the learned potential PET-MAD, which propose the guest's sites, 3 runs (87 to 128 atoms): 98 to 214 s each on 16 vCPUs (AMD EPYC).", "r²SCAN relaxation, 15 runs (87 to 129 atoms): 177 to 1,470 s each on 8 vCPUs (AMD EPYC, Intel Xeon).", "r²SCAN single point, with a search for lower electronic states, in the DFT code (128 atoms): 340 s on 16 vCPUs (AMD EPYC).", "r²SCAN single point, with a search for lower electronic states, in the DFT code, 2 runs (87 to 128 atoms): 34 to 54 s each on one H200.", "PBEsol stresses of the perfect crystal, for its lattice, in the DFT code (1 atoms): 5 s on 16 vCPUs (AMD EPYC).", "PBEsol single point, with a search for lower electronic states, in the DFT code (128 atoms): 23 s on one H200.", "PBEsol single point, with a search for lower electronic states, in the DFT code (128 atoms): 144 s on 16 vCPUs (AMD EPYC).", "RPBE stresses of the perfect crystal, for its lattice, in the DFT code (1 atoms): 4 s on 16 vCPUs (AMD EPYC).", "RPBE single point, with a search for lower electronic states, in the DFT code (128 atoms): 16 s on one H200.", "RPBE single point, with a search for lower electronic states, in the DFT code (128 atoms): 100 s on 16 vCPUs (AMD EPYC).", "r²SCAN single point, with a search for lower electronic states, in the DFT code, 3 runs (87 atoms): 863 to 932 s each on 8 vCPUs (AMD EPYC).", "PBEsol single point, with a search for lower electronic states, in the DFT code, 5 runs (87 atoms): 481 to 856 s each on 8 vCPUs (AMD EPYC, Intel Xeon).", "RPBE single point, with a search for lower electronic states, in the DFT code, 5 runs (87 atoms): 315 to 1,619 s each on 8 vCPUs (AMD EPYC, Intel Xeon).", "r²SCAN single point, with a search for lower electronic states, in the DFT code, in which at least one calculation stopped for want of memory, 3 runs (87 atoms): 143 to 2,020 s each on 8 vCPUs (AMD EPYC, Intel Xeon).", "r²SCAN single point, with a search for lower electronic states, in the DFT code, 2 runs (87 atoms): 80 to 111 s each on one H100."]}